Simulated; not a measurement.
{"material": "amorphous Al₄₂Si₃₆Hf₂₂ oxynitride with 21% N", "nominal_atomic_percent": {"Al": 16.03, "Hf": 8.4, "N": 12.98, "O": 48.85, "Si": 13.74}, "how_its_cells_were_made": "The learned potential PET-MAD-S 1.6 cooled 6 melts of about 100 atoms (starting temperature 3800 to 4500 K) at 83 to 98 K/ps, with its pressure corrected to DFT's, to 45% of their starting temperature, and then to 300 K in a few ps. VASP, in r²SCAN+rVV10 without spin, then relaxed each glass's atoms and volume at 0 K. Springs kept the hot anions from pairing. So fast a quench leaves more disorder than a real glass has, and the composition may really crystallise or unmix.", "cell": "Number 6 of 6. One cell's values scatter about the glass's.", "atoms_in_the_cell": {"Al": 15, "Hf": 8, "N": 13, "O": 47, "Si": 14}, "structure": {"method": "A learned potential's quench, last relaxed in r²SCAN+rVV10 by our DFT code.", "cubic_cell_side_angstrom": 10.34, "positions_angstrom": {"Al": [[0.32, 1.3, 2.57], [4.63, 1.46, 8.59], [2.35, 6.36, 3.05], [3.81, 7.94, 1.1], [9.57, 2.2, 9.97], [5.22, 9.36, 9.71], [2.61, 0.55, 1.18], [6.94, 5.39, 0.04], [6.45, 2.17, 0.16], [9.92, 9.91, 8.17], [2.64, 9.36, 8.85], [9.39, 6.8, 9.37], [1.4, 8.82, 2.85], [5.19, 2.43, 4.68], [7.23, 8.08, 0.87]], "Hf": [[9.08, 6.4, 2.7], [9.1, 8.08, 5.98], [8.12, 3.34, 2.4], [4.92, 7.13, 5.4], [6.07, 10.14, 2.98], [6.59, 9.94, 6.22], [8.22, 5.02, 5.84], [5.23, 4.43, 7.66]], "N": [[1.71, 10.02, 4.21], [0.78, 10.06, 1.56], [2.18, 1.86, 2.63], [3.73, 1.4, 5.14], [9.13, 6.48, 4.77], [8.5, 6.93, 7.65], [5.43, 5.8, 1.05], [3.17, 2.33, 7.75], [6.66, 1.16, 4.58], [8.25, 6.58, 0.49], [3.91, 6.11, 6.98], [9.68, 1.05, 4.18], [0.55, 2.84, 8.87]], "O": [[9.62, 2.18, 1.41], [6.84, 1.51, 1.86], [10.09, 8.49, 9.58], [4.1, 0.25, 2.65], [8.48, 1.65, 6.56], [0.63, 7.23, 2.74], [6.13, 1.28, 7.44], [3.52, 3.71, 1.01], [7.93, 2.1, 9.23], [2.71, 1.54, 10.12], [5.97, 8.12, 7.06], [1.54, 5.29, 7.42], [8.26, 9.58, 7.47], [9.69, 4.23, 6.87], [7.15, 5.05, 3.04], [0.15, 9.6, 6.36], [9.61, 4.6, 2.37], [7.89, 9.14, 4.91], [7.0, 7.48, 2.65], [4.19, 10.0, 8.29], [5.4, 3.07, 9.21], [4.76, 6.29, 3.59], [6.33, 5.93, 8.74], [3.01, 8.12, 2.71], [5.32, 9.08, 4.7], [6.37, 5.89, 5.86], [2.89, 6.35, 1.15], [1.23, 1.68, 6.03], [4.58, 3.16, 3.23], [1.37, 0.21, 8.42], [7.22, 3.82, 7.41], [3.08, 9.39, 0.29], [2.17, 7.76, 8.33], [3.63, 5.26, 9.28], [10.24, 5.32, 9.35], [2.56, 3.89, 5.59], [5.51, 8.85, 1.2], [7.3, 3.76, 0.6], [5.14, 3.5, 6.01], [4.35, 7.67, 9.53], [6.81, 8.47, 9.43], [9.61, 0.44, 9.74], [5.52, 0.74, 10.03], [8.49, 9.26, 1.34], [2.24, 4.63, 3.04], [8.2, 3.32, 4.53], [2.49, 6.51, 4.92]], "Si": [[0.58, 0.42, 5.24], [3.11, 3.38, 2.57], [3.41, 6.74, 8.52], [0.34, 4.4, 8.12], [1.89, 1.83, 8.76], [2.74, 2.35, 6.13], [2.98, 0.75, 3.81], [2.51, 5.41, 6.13], [6.94, 7.38, 8.17], [9.84, 9.59, 0.51], [3.9, 5.19, 0.57], [7.44, 2.26, 7.68], [8.29, 1.72, 4.92], [6.01, 6.11, 2.61]]}}, "density": {"method": "The volume that VASP's r²SCAN+rVV10 gave after the learned potential's quench.", "known_error": "It was 4% from the measured density (root mean square) in 45 oxide glasses and dense films.", "g_per_cm3": 4.75}, "thermal_conductivity": {"method": "Calculated by the harmonic theory of Allen and Feldman, in r²SCAN+rVV10 without spin, by our plane-wave PAW DFT code. That relaxed the cell's atoms again at its volume, to 0.003 eV/Å, and found its force constants by perturbation theory, at 500 eV and Γ. They were interpolated to 4×4×4 wavevectors, with the long-ranged forces of the Born charges. A mode's diffusivity sums its couplings to the others by the heat flux, and we gave that sum's delta function a Gaussian's standard deviation of 1.5 meV, which is four spacings of the lower half of the modes. The modes have Bose–Einstein statistics, and the structure is frozen at every temperature. Anharmonicity, the long free paths of sound waves, any electrons' heat and a film's interfaces are left out.", "known_error": "It usually reads low, and it failed its check on films. For about 55 bulk oxide glasses at room temperature, it gave a median 0.8 of the measured value, and 0.65 to 1.1 for eight in ten. About a quarter of those were measured as diffusivities, which we multiplied by our own heat capacities. For 19 oxide and nitride films the median was 0.8 too, but that range was 0.5 to 1.6, and it predicted the changes between one laboratory's films no better than assuming none. In–Zn and In–Ga–Zn oxides read 0.45 to 0.75, and no oxide of Hf or Zr could be checked. Other temperatures are nearly unchecked, and the cold values can be much lower still, as Si₃N₄'s was at 100 K.", "at_300_k_w_per_m_k": 0.983, "along_x_y_and_z_at_300_k_w_per_m_k": [0.918, 1.06, 0.974], "by_temperature_w_per_m_k": {"100 K": 0.388, "150 K": 0.6, "200 K": 0.765, "250 K": 0.889, "300 K": 0.983, "400 K": 1.11, "500 K": 1.18, "600 K": 1.23}}, "dielectric_response": {"method": "Perturbation theory in r²SCAN+rVV10 by our DFT code, on a shifted 2×2×2 mesh, with the ions' part from the harmonic modes at Γ. One soft mode can dominate that part in a cell.", "known_error": "These weren't themselves checked against measurements. In 356 oxide cells both constants were a median 2% above those of a method in VASP, whose static constant erred by about 25% against measured oxides. That one was 1.6 to 1.8 times too high for five of nine films with much La or Zr, and only 0.4 to 0.6 of the four highest measured constants, those of Nb₂O₅, SrTa₂O₆, LaLuO₃ and a bismuth borate.", "electronic_dielectric_constant": 3.46, "static_dielectric_constant": 13.6, "mean_born_charges_e": {"Al": 2.91, "Hf": 4.58, "N": -2.37, "O": -2.03, "Si": 3.28}}, "run_times": ["r²SCAN+rVV10 relaxation, perturbation theory with a field and Allen–Feldman sums in our DFT code (97 atoms): 441 s on 16 vCPUs (AMD EPYC)."]}